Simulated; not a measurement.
{"formula": "SrPd4P2", "space_group": "Cmmm", "property": "optical response and colour of a metal", "method": {"name": "r²SCAN", "program": "dft", "known_error": "In our tests on 21 metals, its reflectance near 633 nm missed the measured one by 4 percentage points in the median, but by 19 to 28 in copper, TiN and AuAl₂, and in an earlier test by 38 in VN."}, "notes": ["The spectrum is that of independent particles, without local fields or spin–orbit coupling. The free electrons' damping isn't calculated, but taken as 0.1 eV. The transitions between bands are smeared by 0.1 eV, and their lifetimes, which would smooth peaks and dips, are left out.", "A reflectance is a flat surface's at normal incidence, and the colour is that of its mirror reflection in daylight. They and ε are means over polarisations. The film is free-standing and has that mean ε, and the sunlight is AM1.5G. The sphere is far smaller than the wavelength, and a value for a range is a mean over photon energy.", "The lowest plasmon is taken as the first energy at which ε₁ rises through zero with an ε₂ under 2, or under 5 if that zero is sharp. The strongest peak of energy loss can lie far higher. Over 8 eV ε₁ often grazes zero, so the plasmon can be many eV wide, and another zero could have counted. Its energy hasn't been tested against measurement."], "caution": "The crystal's structure or ground state is in some doubt; see the notes after the results.", "values": {"unscreened_plasma_energy_of_free_electrons_eV": 3.95, "least_unscreened_plasma_energy_over_polarisations_eV": 3.72, "polarisation_of_plasmon_and_onset": "none, as they are those of the mean ε", "lowest_plasmon_eV": 13.99, "interband_onset_eV": null, "reflectance_percent": {"450 nm": 44, "550 nm": 50, "633 nm": 52, "650 nm": 53}, "permittivity_at_633_nm": {"ε1": -1.5, "ε2": 14}, "interband_ε2": {"0.5 eV": 68, "0.75 eV": 51, "1 eV": 31, "1.25 eV": 25, "1.5 eV": 16, "2 eV": 14, "3 eV": 11, "5 eV": 4.9}, "plasmonic_quality_−ε1/ε2_at_633_nm": 0.11, "colour_CIELAB": {"L*": 76, "a*": 1, "b*": 6, "C*": 6}, "sunlight_absorbed_by_an_opaque_piece_percent": 42, "daylight_through_a_10_nm_film_percent": 33, "width_of_hyperbolic_range_eV": 0.0, "absorption_of_a_small_sphere_in_water_um2_per_um3": {"400 to 700 nm": 22, "700 to 1350 nm": 6.6}, "mean_interband_ε2_from_800_to_2500_nm": 36}, "structure": {"cell": {"a": 4.238, "b": 13.04, "c": 4.266}, "sites": [["Sr", "2a", 0, 0, 0], ["Pd", "4i", 0, 0.3254, 0], ["Pd", "4j", 0, 0.1787, 0.5], ["P", "4j", 0, 0.4081, 0.5]], "relaxed_in": "r²SCAN", "starting_structure": "a calculated one from the Alexandria database"}, "ground_state": {"method": "r²SCAN", "program": "dft", "energy_above_hull_meV_per_atom": 57, "magnetic_order": "none"}, "notes_on_the_results": {"notes": ["The free electrons' plasma energy is 3.95 eV (4.1 along a, 4.0 along b and 3.7 along c). The mean ε₁ first rises through zero at 4.36 eV, but with an ε₂ of 5.5 that is too damped to count as a plasmon. The lowest zero that is sharp, or has little loss, is the plasmon at 13.99 eV.", "The mean ε₂ of the transitions between bands is already over 1 at 0.3 eV, the lowest energy that is looked at, so no onset is given. A clear window, in which it stays under 1 just above the plasmon, is looked for only where the plasmon lies under 5 eV.", "At 633 nm, by axis, ε is −3.5 + 12i along a, −4.5 + 11i along b and 3.5 + 18i along c. Depending on the polarisation, it reflects 52% along a, 54% along b and 50% along c, a contrast of 4 points.", "The absorption of a small sphere of it in water has no strong, clear peak between 0.5 and 5 eV, but rises to 61 μm² per μm³ by 5 eV. The sphere's plasmon needs ε₁ near −3.5 and a small ε₂.", "From 3.72 eV to 4.67 eV, ε₁ is negative for one polarisation and positive for another, and that is the widest of several such stretches. But to count as hyperbolic it has to be larger in size than ε₂ in both, and no such range is 0.05 eV wide. Within that stretch it comes nearest at 3.92 eV, where ε is 0.66 + 6.8i along a, −0.59 + 5.2i along b and −0.84 + 6.1i along c.", "The remaining notes are on the crystal's structure and ground state.", "The crystal lies 57 meV per atom above another structure of this formula, one built by analogy with a form of CePt₄P₂, in space group Pnma."]}, "run_times": {"this_property": ["r²SCAN single point with independent-particle optics (7 atoms, 480 k-points, 240-point k-mesh for the optics, 109 bands, k·p interpolation between the k-points): 1.7 min on 4 vCPUs (Intel Xeon)."]}}